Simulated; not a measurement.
{"formula": "Zr5AlPb3", "space_group": "P6_3/mcm", "property": "surface energy and work function", "of": {"face": "(1 0 -1 0)", "termination": "Pb, with Zr at 0.41 Å beneath it as cut"}, "method": {"name": "r²SCAN on a slab", "program": "dft", "known_error": "In our r²SCAN tests, work functions were 0.2 eV too low on average and up to 0.7 (37 faces of 16 crystals), and five elements' mean surface energies within 21% of measurement; compounds' are untested."}, "notes": ["The surface stress is rough: in our test on one face of a metal, it went from 0.8 to 1.9 N/m with the mesh and the thickness.", "The cut breaks 22.9 Zr–Pb (3.06 to 3.12 Å), 15.2 Zr–Zr (3.60 Å) and 7.6 Pb–Pb (3.59 Å) bonds per nm², for the two new faces together.", "The slab is bare and stoichiometric. A learned potential (PET-OMat) chose its cut and starting positions, from which r²SCAN relaxed it. A reconstruction may have been missed, and no other thickness was tried.", "The values leave out spin–orbit coupling."], "structure": {"cell": {"a": 8.824, "c": 5.945}, "sites": [["Zr", "4d", "1/3", "2/3", 0], ["Zr", "6g", 0.2664, 0, 0.25], ["Al", "2b", 0, 0, 0], ["Pb", "6g", 0.6137, 0, 0.25]], "relaxed_in": "r²SCAN", "starting_structure": "a calculated one from the Materials Project", "slab": {"atoms": 36, "thickness_A": 15.3, "surface_cell": {"a": 5.95, "b": 8.82, "gamma": 90.0}}}, "values": {"surface_energy_J_per_m2": 1.26, "work_function_eV": 4.18, "tensile_surface_stress_averaged_over_directions_N_per_m": 2.4, "outer_atoms_move_out_from_slab_middle_A": {"Pb": 0.07}}, "ground_state": {"method": "r²SCAN", "program": "dft", "energy_above_hull_meV_per_atom": 0, "magnetic_order": "none"}, "run_times": {"this_property": ["The learned potential PET-OMat, first guess at the structure, which DFT may not use (18 atoms): 10 s on 4 vCPUs (Intel Xeon).", "The learned potential PET-OMat, screening and relaxations of candidate slabs, 4 runs: from 54 s (at most 112 atoms, 1 face) to 2.3 min (at most 112 atoms, 11 faces) on 16 vCPUs (Intel Xeon), summing to 5.5 min.", "r²SCAN relaxation in a fixed cell (36 atoms, 35 k-points, cell with vacuum, 5 steps): 1.8 min on 4 vCPUs (AMD EPYC 9R45).", "r²SCAN relaxation in a fixed cell, 6 runs (cell with vacuum): from 33 s (36 atoms, 25 k-points, 6 steps) to 14 min (108 atoms, 12 k-points, 8 steps) on 16 vCPUs, summing to 34 min.", "r²SCAN single point, 2 runs: 3.4 min (18 atoms, 630 k-points) and 3.6 min (36 atoms, 70 k-points, cell with vacuum) on 4 vCPUs (Intel Xeon 6975P-C).", "r²SCAN single point, 10 runs: from 12 s (18 atoms, 539 k-points) to 5.3 min (108 atoms, 24 k-points, cell with vacuum) on 16 vCPUs (AMD EPYC), summing to 19 min.", "Together these used 16 vCPU-hours.", "These runs were for 7 cuts of its faces together."]}}